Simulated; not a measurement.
{"formula": "BaMg2Si2", "space_group": "I4/mmm", "property": "phonon spectrum", "method": {"name": "harmonic phonons by finite displacements in r²SCAN", "program": "The DFT code for the forces and phonopy 4.13 for the interpolation, with our own scripts for the force constants and sums", "known_error": "In our tests on crystals that r²SCAN makes metals without moments, the entropy at 298 K was typically 2% from the measured one and at worst 13% too low (13 crystals), the highest optical frequency at Γ, without any longitudinal shift, typically 4% and at worst 14% (14), and the zone's boundary wasn't tested."}, "notes": ["The force constants are from frozen waves at 10 distinct wavevectors, on a superlattice that is at least 13 Å across.", "The electrons are smeared by 0.15 eV, which weakens any anomaly that comes from the Fermi surface.", "The sums over the modes are given whether or not the crystal survives to each temperature, and leave out anharmonicity, thermal expansion and the electrons' part.", "The k-points can move a metal's low modes far: in our tests a denser mesh raised one by half in one metal, and made a large imaginary one real in another.", "An instability that the Fermi surface causes between the calculated wavevectors could be missed, as could a weak one to a uniform strain.", "The Debye temperature is that of a Debye spectrum with the same mean frequency, and can lie far from the usual one, which rests on the sound waves.", "The dispersion's lines are in the reciprocal axes of the conventional cell, and run from Γ up to the wave that doubles the primitive cell. A point with * is interpolated, which is least sure for the lowest branches, and can make a real mode imaginary.", "Wavevectors q are in the reciprocal axes of the conventional cell."], "caution": "The crystal's structure or ground state is in some doubt; see the notes after the results.", "structure": {"cell": {"a": 4.652, "c": 11.024}, "sites": [["Ba", "2a", 0, 0, 0], ["Mg", "4d", 0, 0.5, 0.25], ["Si", "4e", 0, 0, 0.3878]], "relaxed_in": "r²SCAN", "starting_structure": "a measured one from the Crystallography Open Database"}, "values": {"has_imaginary_modes": false, "highest_frequency_cm-1": 360, "optical_frequencies_at_gamma_cm-1": [116, 121, 121, 144, 144, 217, 258, 258, 278, 278, 304, 353], "frequencies_at_zone_boundary_cm-1": {"q = (0, 0, 1)": [75, 75, 87, 115, 115, 153, 153, 205, 222, 227, 262, 262, 275, 275, 360], "q = (1/2, 0, 1/2)": [75, 79, 91, 133, 138, 144, 214, 215, 236, 240, 249, 264, 271, 272, 336], "q = (1/2, 1/2, 0)": [76, 81, 92, 177, 181, 194, 195, 197, 224, 236, 251, 257, 265, 281, 339]}, "dispersion_cm-1": {"(ζ, 0, 0)": {"ζ = 0": [0, 0, 0, 116, 121, 121, 144, 144, 217, 258, 258, 278, 278, 304, 353], "ζ = 1/4*": [54, 60, 81, 124, 128, 148, 148, 187, 216, 264, 264, 267, 277, 293, 344], "ζ = 1/2": [74, 80, 89, 130, 141, 160, 199, 219, 222, 243, 254, 267, 268, 272, 335], "ζ = 3/4*": [74, 78, 81, 122, 156, 159, 184, 214, 216, 227, 263, 264, 270, 272, 349], "ζ = 1": [75, 75, 87, 115, 115, 153, 153, 205, 222, 227, 262, 262, 275, 275, 360]}, "(ζ, ζ, 0)": {"ζ = 0": [0, 0, 0, 116, 121, 121, 144, 144, 217, 258, 258, 278, 278, 304, 353], "ζ = 1/8*": [44, 46, 64, 118, 127, 133, 160, 162, 217, 257, 268, 273, 276, 299, 348], "ζ = 1/4": [71, 71, 92, 135, 144, 169, 183, 192, 214, 254, 260, 260, 280, 295, 341], "ζ = 3/8*": [76, 80, 94, 162, 166, 192, 203, 205, 206, 245, 251, 252, 275, 288, 338], "ζ = 1/2": [76, 81, 92, 177, 181, 194, 195, 197, 224, 236, 251, 257, 265, 281, 339]}, "(0, 0, ζ)": {"ζ = 0": [0, 0, 0, 116, 121, 121, 144, 144, 217, 258, 258, 278, 278, 304, 353], "ζ = 1/4*": [29, 29, 37, 121, 121, 130, 145, 145, 218, 258, 258, 278, 278, 299, 350], "ζ = 1/2": [53, 53, 65, 119, 119, 147, 147, 159, 220, 260, 260, 278, 278, 280, 349], "ζ = 3/4*": [69, 69, 81, 116, 116, 151, 151, 186, 221, 250, 261, 261, 276, 276, 356], "ζ = 1": [75, 75, 87, 115, 115, 153, 153, 205, 222, 227, 262, 262, 275, 275, 360]}}, "density_of_states": {"bin_width_cm-1": 20, "percent_of_modes": [0, 0, 1, 9, 9, 0, 5, 9, 7, 6, 11, 5, 11, 15, 5, 0, 3, 4]}, "mean_frequency_cm-1": 197, "mean_frequency_by_element_cm-1": {"Ba": 85, "Mg": 222, "Si": 229}, "debye_temperature_of_the_mean_frequency_K": 378, "widest_gap_cm-1": 31, "branch_groups": [{"branches": 3, "range_cm-1": [0, 95], "kinetic_energy_percent": {"Ba": 92}}, {"branches": 11, "range_cm-1": [115, 304], "kinetic_energy_percent": {"Mg": 52, "Si": 46}}, {"branches": 1, "range_cm-1": [335, 360], "kinetic_energy_percent": {"Si": 90, "Mg": 10}}], "zero_point_energy_meV_per_atom": 36.7, "vibrational_free_energy_meV_per_atom": {"50 K": 36, "100 K": 33, "200 K": 17, "298 K": -9, "600 K": -131, "1000 K": -352}, "vibrational_entropy_J_per_K_mol_atoms": {"50 K": 2.5, "100 K": 8.9, "200 K": 21.1, "298 K": 29.9, "600 K": 46.5, "1000 K": 59.1}, "isochoric_heat_capacity_J_per_K_mol_atoms": {"50 K": 5.4, "100 K": 13.6, "200 K": 20.8, "298 K": 22.9, "600 K": 24.4, "1000 K": 24.8}, "isochoric_specific_heat_at_298_K_J_per_g_K": 0.473, "mean_on_site_force_constant_N_per_m": {"Ba": 66, "Mg": 75, "Si": 94}, "rms_displacement_along_one_axis_at_298_K_Å": {"Ba": 0.095, "Mg": 0.096, "Si": 0.089}, "rms_displacement_along_one_axis_at_0_K_Å": {"Ba": 0.039, "Mg": 0.059, "Si": 0.054}, "rms_displacement_by_axis_at_298_K_Å": {"Ba": {"c": 0.101, "perpendicular to c": 0.092}, "Mg": {"c": 0.096, "perpendicular to c": 0.096}, "Si": {"c": 0.084, "perpendicular to c": 0.092}}}, "ground_state": {"method": "r²SCAN", "program": "dft", "energy_above_hull_meV_per_atom": 0, "magnetic_order": "none"}, "notes_on_the_results": {"notes": ["The zone's boundary is listed only where a wave doubles the cell. The softest mode there has 96% of its kinetic energy on Ba, and moves the atoms mostly perpendicular to c. Ba moves furthest.", "The remaining notes are on the crystal's structure and ground state.", "Learned potentials relaxed some other structures of this formula and put them higher, and DFT didn't calculate them, so one may still be lower."]}, "run_times": {"this_property": ["r²SCAN single point (5 atoms, 1,024 k-points): 13 s on 4 vCPUs (AMD EPYC).", "r²SCAN single point, 35 runs: from 12 s (5 atoms, 1,024 k-points) to 68 s (20 atoms, 256 k-points) on 16 vCPUs (AMD EPYC), summing to 20 min.", "phonopy, phonon spectrum and thermal properties from given force constants (5 atoms): 3 s on 4 vCPUs (AMD EPYC).", "phonopy, phonon density of states from given force constants (5 atoms): 1 s on 4 vCPUs (AMD EPYC).", "phonopy, phonon dispersion from given force constants (5 atoms): 2 s on 4 vCPUs (AMD EPYC).", "Together these used 5.4 vCPU-hours."]}}